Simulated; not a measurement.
{"formula": "Ni6Cu5Ga", "space_group": "Immm", "property": "Bader charges", "method": {"name": "r²SCAN, with Bader's analysis of the density", "program": "our DFT code", "known_error": "In our tests on over 100 crystals, our DFT code's and VASP's mean charges of an element differed by 0.01 e in the median, and by about 0.3 e at most, in perchlorates, where our DFT code's match a calculation with all the electrons."}, "notes": ["A Bader charge is not an oxidation state: in a salt it's usually smaller, and in an alloy it also counts how the atoms share the space.", "Our own script averages the atoms' charges, and gives any maximum of the density on a bond between two like atoms of a non-metal or metalloid to those atoms.", "Electrons between the atoms, as in an electride, count as an atom's unless the density has a maximum there."], "caution": "The crystal's structure or ground state is in some doubt; see the notes after the results.", "structure": {"cell": {"a": 3.597, "b": 6.836, "c": 10.76}, "sites": [["Ni", "4g", 0, 0.2536, 0], ["Ni", "8l", 0, 0.248, 0.3335], ["Cu", "2b", 0, 0.5, 0.5], ["Cu", "4i", 0, 0, 0.1645], ["Cu", "4j", 0.5, 0, 0.328], ["Ga", "2c", 0.5, 0.5, 0]], "relaxed_in": "r²SCAN", "starting_structure": "a calculated one from the Alexandria database"}, "values": {"mean_charges_e": {"Ni": -0.09, "Cu": 0.02, "Ga": 0.41}, "mean_basin_volumes_Å3": {"Ni": 11.2, "Cu": 10.8, "Ga": 11.1}}, "ground_state": {"method": "r²SCAN", "program": "our DFT code", "energy_above_hull_meV_per_atom": 61, "magnetic_order": "antiferromagnetic", "kind_of_order_is_decided_in_this_method": false}, "notes_on_the_results": {"notes": ["The remaining notes are on the crystal's structure and ground state.", "The magnetic order is undecided, since the lowest states are too close to rank with confidence. DFT often gives a metal weak moments that the real one lacks, so this one's may not be real."]}, "run_times": {"this_property": ["Our DFT code, r²SCAN single point with Bader charges (24 atoms, 360 k-points, spin-polarised): 2.3 min on 16 vCPUs (AMD EPYC)."]}}